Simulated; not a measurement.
{"formula": "BiPdTeO6", "space_group": "P-31c", "property": "electric field gradients and quadrupole couplings", "method": {"name": "r²SCAN", "program": "dft", "known_error": "In our tests on 74 crystals, none a known magnet or with a U, 83 quadrupole couplings lay typically 10% from the measured ones, but small ones can be far off, and in four salts with nearly degenerate d orbitals Fe's Mössbauer splittings were mostly 1.6 to 3 times too large."}, "notes": ["The gradients are for atoms at rest. Vzz is the tensor's principal value of largest size. A coupling is the size of eQVzz/h, for the isotope's tabulated quadrupole moment Q (Stone, IAEA, INDC(NDS)-0833, 2021, and for Bi arXiv:2503.19488). The gradients are calculated with harder PAW data than usual, which can change the gradients at elements other than Bi by about a tenth.", "Spin–orbit coupling is left out, which can move the gradients at and beside Bi and Te. In our tests it moved some heavy elements' by next to nothing, and Bi's in Bi₂Se₃ by over half.", "The remaining notes are on the crystal's structure and ground state.", "r²SCAN can choose the wrong magnetic order, or give one to a crystal that really has none."], "caution": "Some of these results are doubtful; see the notes after them.", "structure": {"cell": {"a": 5.308, "c": 9.894}, "sites": [["Bi", "2b", 0, 0, 0], ["Pd", "2c", "1/3", "2/3", 0.25], ["Te", "2d", "2/3", "1/3", 0.25], ["O", "12i", 0.0218, 0.3739, 0.6398]], "relaxed_in": "r²SCAN", "starting_structure": "a calculated one from the Alexandria database"}, "values": {"sites": {"Bi": {"Vzz_1e21_V_per_m2": 10.4, "asymmetry": 1.0, "isotope": "209Bi", "quadrupole_coupling_size_MHz": 106, "highest_NQR_line_MHz": 16.2}, "Pd": {"Vzz_1e21_V_per_m2": null}, "Te": {"Vzz_1e21_V_per_m2": -3.87, "asymmetry": 0.89}, "O": {"Vzz_1e21_V_per_m2": -13.6, "asymmetry": 0.28, "isotope": "17O", "quadrupole_coupling_size_MHz": 8.44, "highest_NQR_line_MHz": 2.49}}}, "ground_state": {"method": "r²SCAN", "program": "dft", "energy_above_hull_meV_per_atom": 7, "magnetic_order": "antiferromagnetic"}, "notes_on_the_results": {"notes": ["In 10²¹ V/m², Vzz comes out as +12.7 (asymmetry 0.19) at Pd. That isn't given as a value, since it's what is left of large parts that cancel, on which our codes have disagreed.", "By Löwdin's projections, Bi's p orbital along the axis of Vzz holds 0.46 electrons, and the two across it 0.49 each on average. These counts move charge from anions to cations, so they compare only between sites with like neighbours, and to about 0.03 electron. In our tests an imbalance of under 0.2 electron followed the gradient poorly.", "The gradients are those of the magnetic state, whose order, uneven filling of the orbitals or slight distortion can give a site a gradient or an asymmetry that the structure's symmetry forbids. Where it makes a site's atoms differ, the largest is given. Vzz runs from −13.6 to −11.3 at O. An NQR line leaves out the hyperfine field of that order, which would split it.", "Where the asymmetry is near 1, Vzz's sign and axis say little.", "The remaining notes are on the crystal's structure and ground state.", "A distortion to a lower symmetry strains the crystal by up to 1.9% and shifts atoms by up to 0.06 Å, which is averaged out in the structure that is given.", "Without a U, the gap in r²SCAN of a compound with moments on an open d shell can be several times too narrow."]}, "run_times": {"this_property": ["r²SCAN single point with electric field gradients (18 atoms, 160 k-points, spin-polarised, 800 eV cutoff): 89 s on 16 vCPUs (AMD EPYC).", "r²SCAN single point (18 atoms, 160 k-points, spin-polarised): 39 s on 16 vCPUs (AMD EPYC).", "Together these used 34 vCPU-minutes."]}}